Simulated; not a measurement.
{"film": "amorphous In–Ga–Zn oxide (In:Ga:Zn = 2:1:2)", "defect": "two H in an oxygen vacancy", "method": "Plane-wave PAW DFT in VASP 6.6.1, with the potentials In_d, Ga_d_GW, Zn, O and H, at 450 eV, in a periodic amorphous cell of about 72 metal atoms, made self-consistent at the one k-point (¼, ¼, ¼). Each run begins with a rough one in PBEsol, which in a charged cell gives a BRMIX warning, as it starts from neutral atoms. Every run is a single point at a structure that r²SCAN relaxed in our DFT code, in a cell that a learned potential had quenched. A defect's structure is a minimum from a search about one site. It needn't be the lowest there, nor its charge the stable one. The cell has one defect for about 100 O, and a uniform background cancels any charge. Its O are matched to the perfect film's by the least movement, which also names any vacant site, and a distance from the defect is from the nearest of that site and its H. r²SCAN and LAK are meta-GGAs, and HSE06 is a screened hybrid. A shift is a core electron's binding energy, as XPS sees it, less its element's mean in the perfect cell. An initial-state shift has no hole, and is that of the depth of r²SCAN's 1s level, for the metals too. A shift with the hole comes from the cost in total energy of taking an electron from one atom's O 1s, In 3d, Ga 2p or Zn 2p shell and out of the cell, while the valence electrons relax, without spin, and the atoms and the other core electrons are held. That cost less the 1s level's depth is set against its mean over eight O, or two atoms of that metal, drawn at random from the perfect cell, and the difference is added to the initial-state shift. A defect's cell is aligned with the perfect one on the levels of the half of the atoms that lie furthest from the defect. The atoms described are any hydroxyl's O, the nearest metal to any H on metal and, where electrons are trapped, the nearby metal or pair of metals whose spheres gain most s electrons in r²SCAN. Beside an H, those must also match the metals that hold the electrons in our DFT code. If that leaves no O or no metal, the most changed one is added, which is that within 4 Å whose 1s level the defect moves most, up or down. In, Ga and Zn count as bonded to O within 2.65, 2.35 and 2.5 Å, and to H within 2.45, 2.2 and 2.25, and H to O within 1.3.", "film's_making": "The film is modelled by 7 cubic, periodic and stoichiometric cells of 161 atoms, with no surface and no hydrogen of their own. A learned potential cooled each from a melt, at 10 K/ps from 1,900 to 700 K, at no pressure. 1 more of this film's cells was dropped for beginning to crystallise. r²SCAN relaxed the cells to zero pressure, though a cube keeps a shear stress of about 1 GPa, and aged them: it put a vacancy (neutral, and +2) or a proton at each O, or a hydride beside each metal atom, relaxed, undid that and relaxed again, and kept any form that was over 0.04 eV lower with no O–O or metal–metal bond. A wider search can still find lower ones. A sputtered or ALD film isn't made so, and its structure may differ.", "known_errors": "An initial-state shift can have the wrong sign beside a defect: in our first 450 or so defects, r²SCAN's hole added 0.4 to 1.0 eV at a hydroxyl, and took 0.3 to 1.0 eV from a metal with trapped electrons, 0.2 ± 0.1 from a hydride's metal and 0.1 ± 0.2 from an O beside a vacancy. Beside a charged defect that was alone, with no free carriers, the shifts would be roughly 0.2 eV higher for each positive charge and lower for each negative one, which can be 100% of them, and that isn't added. The few drawn atoms leave the zero of the shifts with a hole unsure by about 0.04 eV, or 8% of a shift of 0.5 eV. In five defects' cells, a cutoff of 600 eV or four k-points moved r²SCAN's shifts by at most 0.01 eV, or 2% of their mean size. Between gases, such shifts were within about 5% of those of PySCF with all electrons, though each metal had only two or three gases. No larger cell was tried, and no second code has repeated a film.", "lab_check": "Against hydroxyls' measured O 1s shifts in eight crystalline hydroxides and oxyhydroxides, r²SCAN's were 14% (0.16 eV) off on average, mostly too small, which passes our bar of 25%. LAK's and HSE06's were 12% off. In amorphous InGaZnO₄, ZnGa₂O₄ and ZnAl₂O₄, seven separations of O 1s from a metal's line, less the same in that metal's own oxide, were 92% (0.23 eV) off in r²SCAN, which misses that bar, though the sources themselves scatter by 0.1 to 0.3 eV. The shifts of metal–metal bonds in GaSe and InSe had the right sign and were 33% too small, but are too few for a test. No shift at a vacancy or a hydride was checked.", "series": "XPS shifts: pairs of H in oxygen vacancies in amorphous In–Ga–Zn oxide (In:Ga:Zn = 2:1:2)", "cell": {"name": "cell 2, site 93", "atoms_with_no_defect": "In28 Ga14 Zn28 O91", "side_Å": 12.71, "film's_density_g/cm³": 6.03}, "charge": "0", "hydrogen_is": "two H on metals", "metals_about_the_vacant_site_in_the_perfect_film": "In2GaZn", "atoms_within_4_Å_of_the_defect_or_described_below,_by_their_numbers_in_this_cell,_xyz_in_Å": "the vacant site: -0.32 -0.03 -0.27; H 160: 0.00 0.00 0.00; H 161: -0.40 -0.61 -2.52; Zn 44: 1.55 0.29 -0.20; Ga 28: -0.48 -1.96 -1.52; Zn 59: 0.69 0.53 -3.15; In 24: -1.54 -0.69 1.38; O 128: -2.01 -1.48 -0.51; O 113: 1.41 -2.32 -2.07; In 6: -1.51 2.25 -0.67; O 74: -1.20 -3.24 -2.80; O 149: -0.61 0.71 2.68; O 109: -2.80 0.96 0.69; O 147: -0.60 1.44 -4.49; O 118: 2.42 -0.17 1.51; O 93: 0.20 2.25 -2.09; O 132: -2.69 1.21 -2.12; O 102: 2.53 0.17 -1.96; O 83: -0.01 3.04 0.68; In 18: 0.67 -3.47 -3.79; O 122: 0.00 -3.33 -0.19; O 89: 1.90 0.27 -4.76; O 139: 2.75 1.99 -0.25; O 98: -0.30 -2.06 2.72; In 13: -3.66 -0.27 -1.04; In 17: -2.70 1.50 -4.20; O 159: 0.12 -2.31 -5.60; O 144: -2.93 -0.54 -5.06; Zn 61: 0.18 2.58 2.59; In 3: 0.84 -0.54 3.61; Ga 36: 1.81 2.94 -1.55; In 11: 3.38 -1.59 -2.72", "about_this_form": ["The film doesn't go back once this defect is undone, so its changes include a lasting rearrangement."], "atoms": [{"line": "O 1s of atom 74", "is": "the most changed O within 4 Å", "neighbours_(and_how_many_O_each_metal_has)": "Ga at 1.95 Å (4 O), Zn at 2.08 Å (4 O), In at 2.12 Å (6 O), In at 2.27 Å (6 O)", "from_the_defect_Å": 2.77, "in_the_perfect_film": "Zn at 2.01 Å (4 O), In at 2.08 Å (6 O), In at 2.17 Å (6 O), Ga at 2.20 Å (5 O)", "moved_from_there_Å": 0.18, "initial-state_shift_in_r²SCAN_eV": 0.18, "of_which_the_change_from_the_perfect_film_eV": 0.43, "shift_with_the_hole_eV": {"r²SCAN": 0.17, "LAK": 0.17, "HSE06": 0.19}}, {"line": "Zn 2p of atom 44", "is": "the nearest metal to an H on metal", "neighbours": "O at 1.98, 2.02 and 2.08 Å; H at 1.59 Å; nearest metal Ga at 2.78 Å", "from_the_defect_Å": 1.59, "in_the_perfect_film": "O at 1.88, 1.99, 2.00 and 2.12 Å; nearest metal Ga at 2.82 Å", "moved_from_there_Å": 0.06, "initial-state_shift_in_r²SCAN_eV": 1.11, "of_which_the_change_from_the_perfect_film_eV": 0.71, "shift_with_the_hole_eV": {"r²SCAN": 0.71, "LAK": 0.72, "HSE06": 0.7}}, {"line": "Ga 2p of atom 28", "is": "the nearest metal to an H on metal", "neighbours": "O at 1.89, 1.95, 1.96 and 2.00 Å; H at 1.69 Å; nearest metal In at 2.96 Å", "from_the_defect_Å": 1.69, "in_the_perfect_film": "O at 1.83, 1.85, 1.88, 2.07 and 2.20 Å; nearest metal In at 3.03 Å", "moved_from_there_Å": 0.44, "initial-state_shift_in_r²SCAN_eV": 0.38, "of_which_the_change_from_the_perfect_film_eV": 0.53, "shift_with_the_hole_eV": {"r²SCAN": 0.16, "LAK": 0.17, "HSE06": 0.18}}], "other_atoms_within_4_Å": {"columns": "the atom (and its neighbours), its distance from the defect in Å, its initial-state shift in r²SCAN, and the change in that from the perfect film, in eV", "rows": ["Zn 59 (4 O and 1 H, was 4 O) 1.69 0.46 0.56", "In 24 (5 O and 1 H, was 6 O) 2.16 0.57 0.40", "O 128 (In2Ga, was In2GaZn) 2.23 0.03 0.34", "O 113 (In3Ga, was InGaZn) 2.53 -0.24 0.10", "In 6 (5 O, was 6 O) 2.60 0.03 0.31", "O 149 (In3Zn) 2.83 0.37 0.21", "O 109 (In3Ga) 2.84 0.39 0.26", "O 147 (In2Zn2) 2.85 -0.27 0.10", "O 118 (InGaZn, was In2GaZn) 2.86 0.43 -0.06", "O 93 (InGaZn2) 2.95 0.27 0.03", "O 132 (In3) 2.96 -0.25 0.13", "O 102 (InGaZn2, was InGaZn) 3.08 -0.03 -0.06", "O 83 (InGaZn) 3.11 -0.09 0.25", "In 18 (6 O) 3.31 -0.09 0.12", "O 122 (In3Ga, was In2Ga) 3.31 -0.22 0.23", "O 89 (In3Zn) 3.33 0.14 0.14", "O 139 (InGa2Zn) 3.40 0.27 0.08", "O 98 (In4) 3.43 0.84 0.17", "In 13 (5 O) 3.43 0.27 0.28", "In 17 (6 O) 3.54 -0.27 -0.15", "O 159 (In2Zn2) 3.56 0.21 0.15", "O 144 (In2Zn2) 3.59 -0.03 -0.11", "Zn 61 (5 O) 3.66 -0.01 0.10", "In 3 (5 O, was 6 O) 3.75 0.71 0.20", "Ga 36 (4 O) 3.78 0.00 0.02", "In 11 (6 O, was 5 O) 3.90 -0.23 -0.32"]}, "initial-state_shifts_in_r²SCAN_of_the_cell's_90_O": {"mean_change_from_the_perfect_film_of_the_17_within_4_Å_eV": 0.14, "greatest_eV": {"here": 0.84, "at_the_same_sites_in_the_perfect_film": 0.9}, "number_over_+0.8_eV": {"here": 3, "at_the_same_sites_in_the_perfect_film": 1}}, "mean_seconds_for_one_hole_on_16_vCPUs,_with_the_last_two_starting_from_r²SCAN's_orbitals": {"the start in PBEsol": 184, "r²SCAN": 277, "LAK": 394, "HSE06": 2024}, "run_times": ["r²SCAN ground state, with core levels and field gradients, in VASP, 2 runs (161 to 162 atoms): 639 to 666 s each on 16 vCPUs (AMD EPYC).", "single points with a core hole in r²SCAN, then LAK, then HSE06, in VASP, 3 runs (162 atoms): 2,549 to 3,534 s each on 16 vCPUs (Intel Xeon).", "LAK ground state, with core levels and field gradients, in VASP (162 atoms): 785 s on 16 vCPUs (AMD EPYC).", "HSE06 ground state, with core levels and field gradients, in VASP (162 atoms): 3,262 s on 16 vCPUs (Intel Xeon)."]}